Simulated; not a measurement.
{"step": "Al(C2H5)2(CH3)* → Al(C2H5)2* + CH3*", "face": "Al₃Ta(110)", "about": "Part of a network of reactions for the thermal atomic layer deposition of Al3Ta on itself. The slab was cut from the crystal at rev-vdW-DF2's lattice (a = 3.846, c = 8.550 Å), and is 8.1 Å thick, with its lowest 57% of atoms held and Al outermost. In rev-vdW-DF2 it had the lowest surface energy of 23 endings of 9 low-index faces that aren't polar, each in its smallest cell, at chemical potentials midway between those of the film's equilibria with its two neighbouring solids. In rev-vdW-DF2's tests of this slab with Cl, CO and an adatom, a finer k-mesh than the energies' moved an energy of adsorption by up to 0.01 eV (0.7%), a wider cell (where the site was the same) by 0.01 eV (0.6%), and more held layers by 0.04 eV (2.3%), where the percentages are of those energies' mean size.", "method": "Plane-wave PAW DFT in our DFT code. rev-vdW-DF2 made the structures and vibrations, from starts that learned potentials proposed, and r²SCAN+rVV10, optB88-vdW and RPBE are single points on those structures. optB88-vdW is close kin to rev-vdW-DF2, so their agreement shows little, and RPBE has no dispersion, so it binds large fragments too weakly. A star marks what is adsorbed. Each fragment is alone in its cell on a clean face, where a film that grows is crowded and rough. Energies are electronic, with no zero-point energy unless they say so. The slab is Al66Ta18, with its lowest 48 atoms held, in a cell of 1.40 nm² by 25 Å, with a dipole correction. Its k-mesh is 2×2 shifted for structures and 3×3 for energies, which are extrapolated from a Gaussian smearing of 0.2 eV. Each energy had a search for lower electronic states. rev-vdW-DF2's also tested for a magnet, and the other methods have spin only where it found one. Wavenumbers are with the slab held still, so by the reduced mass the stretch of a bond to one of its atoms is too low, by up to about half where that atom is much the lighter. Reactants and products are each at their lowest found, and apart, from runs that aren't among those timed here. Free molecules and solids were relaxed in rev-vdW-DF2 too, in cells and meshes of their own, and each method has one cutoff for them and the slab. Atoms count as bonded within 1.22 times the sum of their covalent radii plus 0.1 Å, and hollows of different stacking aren't told apart.", "search": "The learned potential PET-MAD began 18 scans and 40 guesses with the bonds half made, and refined the lowest, which it also tried at 24 other places. Another learned potential climbed from 32 copies of the lowest tops. DFT tried 3 of the lowest paths, and a lower one may exist. Moves between sites and conformers are taken to be faster than the step. One calculator jumped between all these structures, which is the likely cause of any warning on its trajectory's energy.", "known_errors": ["Against 15 barriers of small molecules on Ru, Rh, Ir and NiAl, derived from measurements (three are those of functionals that match molecular beams, one of them RPBE), the mean absolute error was 0.41 eV (46% of the mean size) in rev-vdW-DF2, 0.50 (55%) in r²SCAN+rVV10, 0.35 (39%) in optB88-vdW and 0.16 (18%) in RPBE. On average rev-vdW-DF2 put the 7 from the gas 0.56 eV (77%) too low, the 5 splittings on the surface 0.29 eV (31%) too low and the 3 recombinations 0.28 eV (22%) too high. In rev-vdW-DF2, 29 differences between them of over 0.2 eV (0.87 on average) were 58% off, and 86% had the right sign. So rev-vdW-DF2 missed our pass mark (0.2 eV and 25%, with differences under 50% off and 85% right in sign). RPBE met it. Trends between faces are barely tested. No measured case had a halogen, a precursor or a large ligand, or was on Mo or a silicide.", "In all 26 whole reactions that were checked against tabulated enthalpies (of metal halides, carbonyls and RuO₄), all four methods put the way from the gaseous precursor to the film too far uphill, by a mean 1.6 to 1.9 eV a molecule (47% to 57% of the mean size). Their spread doesn't show this error, and how it's shared among the steps is unknown.", "A random 162 steps were searched again on PET-MAD alone, about three times as hard and from another seed. In rev-vdW-DF2 its top was over 0.1 eV lower (about 14% of a typical barrier) in 24, and that much higher in 11. Only 10 of the lower ones were converged saddles that lead to the products, and those were at most 0.5 eV lower.", "As a test of the program alone, VASP made r²SCAN+rVV10 single points on the same structures for 1099 steps of smaller fragments without spin. Its barriers differed from our DFT code's by a mean 0.004 eV (0.6% of their mean size), and by at most 0.03."], "outcome": "On the lowest proposed path DFT found no saddle, and its start relaxed straight to the products. The top is no stationary point: DFT relaxed it with its reacting coordinates held where PET-MAD's path was highest, and with springs on any other bond within the adsorbate that was about to part.", "top_above_the_reactants_eV": {"rev-vdW-DF2": 0.06, "r²SCAN+rVV10": 0.11, "optB88-vdW": 0.04, "RPBE": 0.04, "range": "0.07 eV, of values near zero (0.07 eV without RPBE)"}, "top_above_the_free_molecule_eV": {"rev-vdW-DF2": -1.29, "r²SCAN+rVV10": -1.44, "optB88-vdW": -1.27, "RPBE": -0.11, "range": "1.33 eV, 129% of their mean size (0.17 eV without RPBE)", "signs": "agree"}, "reaction_energy_eV": {"rev-vdW-DF2": 0.19, "r²SCAN+rVV10": 0.36, "optB88-vdW": 0.13, "RPBE": -0.09, "range": "0.45 eV, 234% of their mean size (0.23 eV without RPBE)", "signs": "differ, but only by RPBE's"}, "rates": {"about": "By transition-state theory, at kT/h over the highest in free energy of the top and the two sides, with no tunnelling, diffusion or count of equivalent paths. Where two fragments meet, a constant is per site, and is to be multiplied by both coverages. The adsorbate's atoms vibrate harmonically on a rigid slab, with imaginary modes and those under 50 cm⁻¹ raised to that, which understates the entropy of what is loosely bound.", "°C": [200, 300, 400], "forward": {"rev-vdW-DF2_zero_point_change_to_the_top_eV": -0.03, "rev-vdW-DF2_prefactor_over_the_top_at_300_°C_per_s": "1.1e+13", "log10_rate_constant_per_s": {"rev-vdW-DF2": [12.7, 12.8, 12.9], "r²SCAN+rVV10": [11.6, 12.3, 12.5], "optB88-vdW": [12.9, 13.0, 13.0], "RPBE": [12.9, 13.0, 13.0], "range": [1.3, 0.7, 0.5], "range_without_RPBE": [1.3, 0.7, 0.5]}}, "backward": {"rev-vdW-DF2_zero_point_change_to_the_top_eV": 0.0, "rev-vdW-DF2_prefactor_over_the_top_at_300_°C_per_s": "8.4e+10", "log10_rate_constant_per_s": {"rev-vdW-DF2": [12.3, 12.1, 11.9], "r²SCAN+rVV10": [13.0, 13.1, 12.7], "optB88-vdW": [11.9, 11.7, 11.6], "RPBE": [9.5, 9.8, 9.9], "range": [3.5, 3.3, 2.8], "range_without_RPBE": [1.1, 1.4, 1.1]}}, "from_the_gas": {"about": "Of an ideal gas that is trapped at every collision, and then either leaves or takes this step, on 15 sites a nm².", "collisions_per_site_and_s_at_10_Pa": [8100.0, 7300.0, 6800.0], "log10_chance_per_collision": {"rev-vdW-DF2": [0.0, 0.0, 0.0], "r²SCAN+rVV10": [0.0, 0.0, 0.0], "optB88-vdW": [0.0, 0.0, 0.0], "RPBE": [-6.0, -6.0, -6.0], "range": [6.0, 6.0, 6.0], "range_without_RPBE": [0.0, 0.0, 0.0]}}}, "in_rev-vdW-DF2": {"apart": {"Al(C2H5)2(CH3)*": "Al to 2 Al and 1 Ta; C to 1 Al (×2)", "Al(C2H5)2*": "Al to 4 Al and 1 Ta", "CH3*": "C to 1 Al"}, "along_the_path": {"top": {"eV_against_the_top_on_the_structures_mesh": 0.0, "parting_Al1–C16_Å": 2.85, "bonded": "Al to 4 Al and 1 Ta; C to 1 Al (×2)"}, "after": {"eV_against_the_top_on_the_structures_mesh": -0.01, "parting_Al1–C16_Å": 3.06, "bonded": "Al to 4 Al and 1 Ta; C to 1 Al (×2)"}}, "at_the_top": {"bonds_to_the_slab_Å": {"Al1–Ta(s)": [2.66], "Al1–Al(s)": [2.72, 2.9, 2.93, 3.06], "C9–Al(s)": [2.13], "C16–Al(s)": [2.05]}, "own_bonds_Å": {"Al1–C2": 2.0, "C2–C5": 1.53, "Al1–C9": 2.41, "C9–C12": 1.53}, "bader_charge_e": "not given, as its basins were doubtful", "work_function_eV": {"clean": 4.01, "with_it": 3.84}, "d_band_centre_of_the_bonded_atoms_when_clean_eV": 0.47, "largest_move_of_a_slab_atom_Å": 0.28, "wavenumbers_cm-1": "46 56 73 88 98 105 111 121 130 171 176 194 213 225 270 284 370 423 496 561 582 604 608 860 907 929 941 974 986 1157 1168 1177 1188 1216 1357 1363 1373 1385 1392 1406 1427 1433 1443 1449 2863 2906 2908 2909 2913 2920 2946 2961 2962 2977 2979 2981 2997", "structure_Å": "Al1 0.00 0.00 1.41; C2 1.10 -0.30 3.05; H3 1.19 -1.40 3.14; H4 0.53 0.02 3.94; C5 2.50 0.31 3.07; H6 2.48 1.41 3.07; H7 3.07 0.00 3.96; H8 3.09 -0.01 2.19; C9 -1.40 1.74 2.33; H10 -2.46 2.04 2.38; H11 -1.43 0.80 2.92; C12 -0.53 2.78 3.05; H13 -0.76 2.84 4.13; H14 0.55 2.56 2.95; H15 -0.69 3.78 2.61; C16 -1.41 -2.31 2.32; H17 -2.26 -2.98 2.54; H18 -1.62 -1.39 2.90; H19 -0.51 -2.78 2.77; Ta(s) 0.05 -0.14 -1.25; Al(s) 1.42 -2.27 -0.08; Al(s) -1.38 2.02 0.21; Al(s) -1.38 -2.33 0.27; Al(s) 1.43 2.03 -0.08"}}, "notes": ["No barrier was sought between the gas and its adsorbed state.", "In rev-vdW-DF2, r²SCAN+rVV10, optB88-vdW the top lies below the reactants or the products, so the barrier is only the rise to the higher of those."], "run_times": ["a search for a fragment's poses with the learned potential PET-MAD (103 atoms): 776 s on 16 vCPUs (AMD EPYC).", "a search for a step's saddles with the learned potential PET-MAD (103 atoms): 1,658 s on 16 vCPUs (AMD EPYC).", "rev-vdW-DF2 search for a saddle and its ends in our DFT code, with the learned potential PET-MAD choosing the steps, 2 runs (103 atoms): 491 to 1,356 s each on 16 vCPUs (AMD EPYC, Intel Xeon).", "rev-vdW-DF2 relaxation of a slab in our DFT code (84 atoms): 35 s on 16 vCPUs (AMD EPYC).", "rev-vdW-DF2 single point on a slab in our DFT code, with a search for lower electronic states, 3 runs (84 to 103 atoms): 18 to 472 s each on 16 vCPUs (AMD EPYC, Intel Xeon).", "r²SCAN+rVV10 single point on a slab in our DFT code, with a search for lower electronic states, 2 runs (84 to 103 atoms): 126 to 139 s each on 16 vCPUs (AMD EPYC).", "optB88-vdW single point on a slab in our DFT code, with a search for lower electronic states, 2 runs (84 to 103 atoms): 29 to 52 s each on 16 vCPUs (AMD EPYC).", "RPBE single point on a slab in our DFT code, with a search for lower electronic states, 2 runs (84 to 103 atoms): 28 to 94 s each on 16 vCPUs (AMD EPYC, Intel Xeon).", "searches for saddles and their ends with a learned potential, and not DFT (103 atoms): 46 s on one shared H100.", "rev-vdW-DF2 force constants of an adsorbate by finite differences in our DFT code, 4 runs (103 atoms): 404 to 1,573 s each on 16 vCPUs (AMD EPYC)."]}